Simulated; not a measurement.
{"formula": "Cs3Ag2MgBr9", "space_group": "P-3m1", "property": "band gap", "method": {"name": "HSE06, without phonons or spin–orbit coupling", "program": "dft", "known_error": "In our tests HSE06 closed several narrow gaps, of up to 0.3 eV, and an optical one of 0.75 eV. A zero can also be false where the real crystal has a lower symmetry."}, "notes": ["The calculation keeps the crystal's symmetry, so it could miss a gap that needs orbitals or charges to order, or atoms to pair."], "caution": "The crystal's structure or ground state is in some doubt; see the notes after the results.", "structure": {"cell": {"a": 7.591, "c": 9.321}, "sites": [["Cs", "1a", 0, 0, 0], ["Cs", "2d", "1/3", "2/3", 0.3367], ["Ag", "2d", "1/3", "2/3", 0.8355], ["Mg", "1b", 0, 0, 0.5], ["Br", "3e", 0.5, 0, 0], ["Br", "6i", 0.1647, 0.8353, 0.6656]], "relaxed_in": "r²SCAN+rVV10", "starting_structure": "a calculated one from the Alexandria database"}, "values": {"band_gap_eV": 0.0}, "ground_state": {"method": "r²SCAN+rVV10", "program": "dft", "energy_above_hull_meV_per_atom": 39, "band_gap_eV": 0.0, "magnetic_order": "none"}, "notes_on_the_results": {"notes": ["The remaining notes are on the crystal's structure and ground state.", "The ground state's Fermi level lies about 0.3 eV below a gap of about 2.5 eV, with 2 holes between them for every 15 atoms.", "By the formula's charges, there are holes on its Ag or its anions, which r²SCAN+rVV10 may spread too far. So the real crystal may have moments or a gap, as most other salts with such holes do in our calculations."]}, "run_times": {"this_property": ["HSE06 single point with band energies (15 atoms, 36 k-points, bands at 3 k-points): 34 s on 16 vCPUs (Intel Xeon).", "HSE06 single point (15 atoms, 36 k-points): 29 s on 16 vCPUs (Intel Xeon).", "Together these used 17 vCPU-minutes."]}}